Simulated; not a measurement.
{"formula": "ZrTe", "space_group": "P-6m2", "property": "core-level shift in X-ray photoemission", "of": {"line": "Te 3d", "reference": "NiTe₂, in space group 164"}, "method": {"name": "r²SCAN without spin–orbit coupling, with a core electron lifted to the Fermi level on one atom in a supercell of 54 atoms, and the valence electrons relaxed (ΔSCF). Our own script subtracts the reference crystal's result", "program": "VASP 6.6.1", "known_error": "In our tests on 43 lines of metals it missed the measured shifts by 0.3 eV on average, and Pd's and Pt's in intermetallics were about 0.6 too high."}, "notes": ["A positive shift is a higher binding energy than the reference's. The initial-state part is from the level's depth in the ground state, and the screening part is positive where the hole is screened less well than in the reference. Satellites, vibrations and surfaces are left out.", "The level's depth is from the crystal's own cell, and the screening part from two runs of the supercell with the same settings, with the hole and without. There the hole's atom is a species of its own, and the others may have softer PAW files.", "The reference was calculated at its measured structure."], "caution": "The crystal's structure or ground state is in some doubt; see the notes after the results.", "values": {"binding_energy_from_the_fermi_level_eV": 573.51, "binding_energy_shift_eV": 0.89, "initial_state_part_eV": 0.15, "screening_part_eV": 0.74, "counted_from": "the Fermi level", "reference_counted_from": "the Fermi level"}, "structure": {"cell": {"a": 3.806, "c": 3.869}, "sites": [["Zr", "1a", 0, 0, 0], ["Te", "1d", "1/3", "2/3", 0.5]], "relaxed_in": "r²SCAN", "starting_structure": "a measured one from the Crystallography Open Database"}, "ground_state": {"method": "r²SCAN", "program": "our DFT code", "energy_above_hull_meV_per_atom": 0, "magnetic_order": "none"}, "notes_on_the_results": {"notes": ["The remaining notes are on the crystal's structure and ground state.", "The ground state's bands, in r²SCAN, touch or overlap only slightly, and that functional can close a real gap."]}, "run_times": {"this_property": ["VASP, r²SCAN ground state with its core levels, 2 runs: 26 s (2 atoms, 5,100 k-points) and 87 s (3 atoms, 3,757 k-points) on 16 vCPUs (AMD EPYC).", "VASP, r²SCAN ΔSCF core-level binding energy from a ground state and a core-hole run, 2 runs (54 atoms): 8.6 min (3×3×3 k-mesh) and 10 min (25 k-points) on 16 vCPUs.", "Together these used 5.5 vCPU-hours.", "Its runs, timed or not, include those on its reference."]}}